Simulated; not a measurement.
{"formula": "MgCdSi2P4", "space_group": "I-4", "property": "surface energy and band edges", "of": {"face": "(0 0 1)", "terminations": ["CdSi, with 2 P at 1.31 Å beneath it as cut", "2 P, with MgSi at 1.28 Å beneath it as cut"]}, "method": {"name": "r²SCAN on a slab", "program": "dft"}, "notes": ["The cut breaks 6.2 Cd–P (2.57 Å) and 6.2 Si–P (2.25 Å) bonds per nm², for the two new faces together.", "The slab's two sides differ, so its energy and stress are their means, and any pair of numbers is in the order of the terminations.", "The slab is bare and stoichiometric. A learned potential (PET-OMat) chose its cut.", "The remaining notes are on the crystal's structure and ground state.", "The gap in r²SCAN is typically 20 to 30% too narrow, by our tests."], "caution": "Some of these results are doubtful; see the notes after them.", "values": {"mean_surface_energy_J_per_m2": null, "ionisation_energy_eV": null, "electron_affinity_eV": null}, "structure": {"cell": {"a": 5.702, "c": 10.355}, "sites": [["Mg", "2a", 0, 0, 0], ["Cd", "2c", 0, 0.5, 0.25], ["Si", "2b", 0, 0, 0.5], ["Si", "2d", 0, 0.5, 0.75], ["P", "8g", 0.2056, 0.253, 0.6231]], "relaxed_in": "r²SCAN", "starting_structure": "a calculated one from the Open Quantum Materials Database", "slab": {"atoms": 32, "thickness_A": 20.7, "surface_cell": {"a": 5.7, "b": 5.7, "gamma": 90.0}}}, "ground_state": {"method": "r²SCAN", "program": "dft", "energy_above_hull_meV_per_atom": 0, "magnetic_order": "none"}, "notes_on_the_results": {"notes": ["As cut, the slab has an electric field inside, from a polar cut or from charge that passes between its sides, and it wasn't relaxed. Another termination of this face needn't have one. Such a field tilts a slab's levels, and makes its energy depend on its thickness. So its figures are unreliable, and none is given as a value."], "on_the_method": {"known_error": "None applies, since it gives no value."}}, "run_times": {"this_property": ["The learned potential PET-OMat, first guess at the structure, which DFT may not use (8 atoms): 11 s on 4 vCPUs (Intel Xeon).", "The learned potential PET-OMat, screening and relaxations of candidate slabs, 3 runs (at most 128 atoms): from 91 s (1 face) to 5.0 min (14 faces) on 16 vCPUs (AMD EPYC), summing to 8.0 min.", "r²SCAN single point, 28 runs: from 13 s (32 atoms, 16 k-points, cell with vacuum) to 5.2 min (80 atoms, 54 k-points, cell with vacuum) on 16 vCPUs, summing to 29 min.", "r²SCAN single point, 6 runs: from 7 s (8 atoms, 96 k-points) to 30 s (24 atoms, 4 k-points, cell with vacuum) on 4 vCPUs, summing to 1.9 min.", "r²SCAN single point (48 atoms, 8 k-points, cell with vacuum): 4 s on one H100 GPU.", "r²SCAN relaxation in a fixed cell (24 atoms, 9 k-points, cell with vacuum, 5 steps): 62 s on 4 vCPUs (Intel Xeon Platinum 8375C).", "r²SCAN relaxation in a fixed cell, 10 runs (cell with vacuum): from 32 s (48 atoms, 6 k-points, 6 steps) to 6.7 min (80 atoms, 24 k-points, 12 steps) on 16 vCPUs (AMD EPYC), summing to 15 min.", "r²SCAN single point with band energies, 4 runs (cell with vacuum): from 55 s (40 atoms, 16 k-points, bands at 20 k-points) to 2.3 min (64 atoms, 15 k-points, bands at 22 k-points) on 16 vCPUs (AMD EPYC), summing to 6.5 min.", "r²SCAN single point with band energies (8 atoms, 4×4×4 k-mesh, bands at 1 k-point): 8 s on 4 vCPUs (AMD EPYC).", "HSE06 single point with band energies (8 atoms, 4×4×4 k-mesh, bands at 2 k-points): 12 s on 16 vCPUs (AMD EPYC).", "HSE06 single point, 5 runs (cell with vacuum): from 96 s (24 atoms, 4 k-points) to 51 min (48 atoms, 8 k-points) on 16 vCPUs (AMD EPYC), summing to 89 min.", "Together these used 40 vCPU-hours and 4 s of an H100.", "These runs were for 7 cuts of its faces together."]}}